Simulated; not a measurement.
{"formula": "BaSr4Zn2", "space_group": "Cmmm", "property": "Bader charges", "method": {"name": "r²SCAN, with Bader's analysis of the density", "program": "our DFT code", "known_error": "In our tests on over 100 crystals, our DFT code's and VASP's mean charges of an element differed by 0.01 e in the median, and by about 0.3 e at most, in perchlorates, where our DFT code's match a calculation with all the electrons."}, "notes": ["A Bader charge is not an oxidation state: in a salt it's usually smaller, and in an alloy it also counts how the atoms share the space.", "Our own script averages the atoms' charges, and gives any maximum of the density on a bond between two like atoms of a non-metal or metalloid to those atoms.", "Electrons between the atoms, as in an electride, count as an atom's unless the density has a maximum there."], "caution": "Some of these results are doubtful; see the notes after them.", "structure": {"cell": {"a": 5.642, "b": 18.564, "c": 5.648}, "sites": [["Ba", "2a", 0, 0, 0], ["Sr", "4i", 0, 0.3376, 0], ["Sr", "4j", 0, 0.1606, 0.5], ["Zn", "4j", 0, 0.4356, 0.5]], "relaxed_in": "r²SCAN", "starting_structure": "a calculated one from the Alexandria database"}, "values": {"mean_charges_e": {"Ba": null, "Sr": null, "Zn": -1.59}, "mean_basin_volumes_Å3": {"Ba": 41.6, "Sr": 34.1, "Zn": 49.7}, "electrons_outside_the_atoms_per_formula_unit": null}, "ground_state": {"method": "r²SCAN", "program": "our DFT code", "energy_above_hull_meV_per_atom": 101, "magnetic_order": "none"}, "notes_on_the_results": {"notes": ["The density has maxima away from the nuclei, whose 0.91 electrons per formula unit belong to no atom.", "Some are so faint that a small change of the density could remove them. Ba has +0.84 e with them and about +0.66 without and Sr has +0.81 e with them and about +0.63 without, so these charges are not settled.", "The basins leave out 6% of the cell, where the density is under 0.001 electrons per bohr³ or belongs to no atom."]}, "run_times": {"this_property": ["Our DFT code, r²SCAN single point with Bader charges (7 atoms, 336 k-points): 39 s on 4 vCPUs (Intel Xeon)."]}}